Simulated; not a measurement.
{"formula": "Zn2P4O12·8H2O", "space_group": "P-1", "property": "band gap under pressure", "method": {"name": "r²SCAN, from cells of slightly less and more volume with the shape and atoms relaxed, at 0 K", "program": "dft", "known_error": "In our tests of r²SCAN on nine mostly stiff crystals without moments, the gap's dE/d ln V was on average 1.0 eV from the measured one and its dE/dP 7 meV per GPa, though a soft crystal's error per GPa can be many times that."}, "notes": ["The remaining notes are on the crystal's structure and ground state.", "A real form can lie above another if it is made at high pressure or temperature. DFT can also misrank two forms, as r²SCAN puts rutile above anatase, and hcp Co above bcc.", "The gap in r²SCAN is typically 20 to 30% too narrow, by our tests."], "caution": "The crystal's structure or ground state is in some doubt; see the notes after the results.", "values": {"gap_slope_with_pressure_meV_per_GPa": 32.8, "gap_slope_with_log_volume_eV": -1.21, "least_direct_gap_slope_with_log_volume_eV": -1.2, "hydrostatic_bulk_modulus_GPa": 36.7}, "structure": {"cell": {"a": 7.066, "b": 7.121, "c": 8.619, "alpha": 101.37, "beta": 106.2, "gamma": 96.43}, "sites": [["Zn", "1a", 0, 0, 0], ["Zn", "1g", 0, 0.5, 0.5], ["H", "2i", 0.0228, 0.3553, 0.7778], ["H", "2i", 0.1685, 0.5441, 0.26], ["H", "2i", 0.1997, 0.7724, 0.8679], ["H", "2i", 0.2527, 0.324, 0.0216], ["H", "2i", 0.2702, 0.1704, 0.8721], ["H", "2i", 0.3323, 0.8756, 0.0542], ["H", "2i", 0.4213, 0.6519, 0.1801], ["H", "2i", 0.4867, 0.4788, 0.712], ["P", "2i", 0.2703, 0.175, 0.4157], ["P", "2i", 0.34, 0.9054, 0.6302], ["O", "2i", 0.0452, 0.5605, 0.2872], ["O", "2i", 0.1679, 0.1314, 0.2351], ["O", "2i", 0.1729, 0.2227, 0.9225], ["O", "2i", 0.1975, 0.8133, 0.9826], ["O", "2i", 0.2143, 0.985, 0.4796], ["O", "2i", 0.2026, 0.7487, 0.6566], ["O", "2i", 0.2429, 0.3515, 0.5275], ["O", "2i", 0.395, 0.5221, 0.1971], ["O", "2i", 0.4461, 0.0705, 0.7771], ["O", "2i", 0.5082, 0.1949, 0.4521]], "relaxed_in": "r²SCAN", "starting_structure": "a calculated one from the Materials Project"}, "ground_state": {"method": "r²SCAN", "program": "dft", "energy_above_hull_meV_per_atom": 22, "band_gap_eV": 5.58, "magnetic_order": "none"}, "notes_on_the_results": {"notes": ["With 2% less and more volume (steps of 0.02 in ln V), and the shape and atoms relaxed, the pressure changes by +0.76 and −0.71 GPa, which is a bulk modulus of 36.7 GPa. Each 1% of volume changes a by 0.27%, b by 0.25% and c by 0.55%, and the angles too.", "The r²SCAN gap changes by +24 meV when squeezed and by −24 meV when stretched, so dE/d ln V is −1.21 eV and dE/dP is 32.8 meV per GPa.", "The least direct gap changes by +25 meV when squeezed and by −23 meV when stretched, so its dE/d ln V is −1.20 eV and its dE/dP is 32.8 meV per GPa.", "The remaining notes are on the crystal's structure and ground state.", "The crystal lies 22 meV per atom above another structure of this formula, one from the Materials Project in space group P2_1/c."]}, "run_times": {"this_property": ["r²SCAN relaxation in a fixed cell, 11 runs (42 atoms, 120 k-points): from 31 s (1 step) to 2.1 min (10 steps) on 16 vCPUs (AMD EPYC), summing to 12 min.", "r²SCAN single point with band energies, 3 runs (42 atoms, 36 k-points, bands at 53 k-points): 15 to 16 s each on 16 vCPUs (AMD EPYC), summing to 46 s.", "Together these used 3.5 vCPU-hours."]}}